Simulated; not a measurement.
{"formula": "SrHCl", "space_group": "P4/nmm", "property": "dielectric response", "method": {"name": "r²SCAN perturbation theory, at 0 K", "program": "dft", "known_error": "In our tests against measurements, in r²SCAN, electronic permittivities of main-group and closed-shell compounds were typically 4% too high (65 crystals), and static ones under 20 were 4% off (85, mostly measured at room temperature)."}, "notes": ["The indices and the reflectance, at normal incidence, hold well below the gap and above the vibrations, and the polarisability is by Clausius and Mossotti's relation. A single permittivity is a mean over directions, and the single index and the reflectance follow from the mean electronic permittivity. The principal indices are listed lowest first, and the birefringence is their spread.", "Tensors have x along a and y in the plane of a and b, and a Born tensor is that of the atom at its site's listed position, with a row for each direction of the field.", "The listed frequencies are harmonic, at Γ and transverse, with each degenerate set given once. Stability away from Γ wasn't calculated.", "The remaining notes are on the crystal's structure and ground state.", "The gap in r²SCAN is typically 20 to 30% too narrow, by our tests."], "values": {"static_permittivity": 8.56, "electronic_permittivity": 3.33, "ionic_permittivity": 5.23, "refractive_index": 1.82, "principal_refractive_indices": [1.823, 1.826, 1.826], "birefringence": 0.003, "reflectance_below_the_gap": 0.085, "electronic_polarisability_Å3_per_formula_unit": 6.13, "static_permittivity_tensor": [[8.3, 0, 0], [0, 8.3, 0], [0, 0, 9.06]], "electronic_permittivity_tensor": [[3.33, 0, 0], [0, 3.33, 0], [0, 0, 3.32]], "born_charges_e": [{"site": "Sr", "mean": 2.25, "tensor": [[2.27, 0, 0], [0, 2.27, 0], [0, 0, 2.22]]}, {"site": "H", "mean": -0.96, "tensor": [[-0.97, 0, 0], [0, -0.97, 0], [0, 0, -0.92]]}, {"site": "Cl", "mean": -1.3, "tensor": [[-1.3, 0, 0], [0, -1.3, 0], [0, 0, -1.29]]}], "infrared_active_frequencies_cm-1": [137, 140, 778, 969], "permittivity_that_each_adds": [1.67, 2.42, 0.89, 0.25], "other_optical_frequencies_cm-1": [101, 137, 169, 188, 863, 912], "highest_polar_longitudinal_frequency_cm-1": 1075}, "structure": {"origin_choice": 2, "cell": {"a": 4.103, "c": 6.979}, "sites": [["Sr", "2c", 0.25, 0.25, 0.202], ["H", "2a", 0.75, 0.25, 0], ["Cl", "2c", 0.25, 0.25, 0.6489]], "relaxed_in": "r²SCAN", "starting_structure": "a measured one from the Crystallography Open Database"}, "ground_state": {"method": "r²SCAN", "program": "dft", "energy_above_hull_meV_per_atom": 0, "magnetic_order": "none"}, "notes_on_the_results": {"notes": ["Of the 5.23 that the ions add to the mean permittivity, 2.42 comes from the vibration at 140 cm⁻¹ (kinetic energy 71% Cl and 29% Sr), 1.67 from that at 137 cm⁻¹ (71% Cl and 29% Sr) and 0.89 from that at 778 cm⁻¹ (99% H). The polar vibrations' mean frequency, weighted by what each adds and taken over inverse squares, is 156 cm⁻¹.", "The lowest optical vibration's kinetic energy is 87% Sr and 13% Cl, and the highest one's 99% H.", "The structure's symmetry forbids piezoelectricity."]}, "run_times": {"this_property": ["r²SCAN DFPT Γ-point phonons, permittivity and Born charges with their ground state (6 atoms, 72 k-points, further k-points of its own for the field's response): 29 s on 4 vCPUs (Intel Xeon)."]}}